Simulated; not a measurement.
{"formula": "ZnNiF5", "space_group": "P2_1/c", "property": "refractive index and optical absorption", "method": {"name": "r²SCAN+U by independent particles, moved to HSE06's gap, without excitons, local fields, phonons or spin–orbit coupling", "program": "dft", "known_error": "We have no test on magnets, and in our tests on 54 other crystals with direct gaps over 1.2 eV, it missed the refractive index measured below the gap by 3% on average."}, "notes": ["The onsets share the error of HSE06's gap. In our tests on 44 magnetic insulators of 3d metals, HSE06 missed the measured gap, mostly an edge of absorption, by 0.7 eV on average, and was usually too wide.", "The remaining notes are on the crystal's structure and ground state.", "In our tests on five chlorides and bromides, the gap in r²SCAN with a U was up to 1.5 eV too narrow. We have tested no fluoride, whose gap may be several eV too narrow.", "r²SCAN+U can choose the wrong magnetic order, or give one to a crystal that really has none."], "caution": "Some of these results are doubtful; see the notes after them.", "values": {"refractive_index_at_long_wavelengths": 1.74, "electronic_permittivity": 3.02, "refractive_index_at_589_nm": 1.81, "refractive_index_at_589_nm_by_polarisation": {"along c": 1.6, "along b": 1.89, "perpendicular to the bc plane": 1.91}, "birefringence_at_long_wavelengths": 0.243, "birefringence_at_589_nm": 0.304, "abbe_number": 13, "onset_of_direct_absorption_at_1_per_μm_eV": 3.21, "onset_above_band_gap_eV": 0.04, "onset_of_direct_absorption_at_10_per_μm_eV": 3.67, "direct_absorption_at_589_nm_per_μm": 0, "efficiency_of_an_ideal_solar_cell_0.5_μm_thick_by_direct_absorption_percent": 2.6}, "structure": {"cell": {"a": 4.878, "b": 9.35, "c": 7.449, "beta": 110.9}, "sites": [["Zn", "4e", 0.0341, 0.0141, 0.2407], ["Ni", "4e", 0.3832, 0.2428, 0.6235], ["F", "4e", 0.0663, 0.1252, 0.593], ["F", "4e", 0.1439, 0.1099, 1.007], ["F", "4e", 0.2981, 0.6452, 0.3438], ["F", "4e", 0.3402, 0.1701, 0.3615], ["F", "4e", 0.3885, 0.5986, 0.757]], "relaxed_in": "r²SCAN+U (U = 2.4 eV on Ni)", "starting_structure": "a calculated one from the Materials Project"}, "ground_state": {"method": "r²SCAN+U", "program": "dft", "energy_above_hull_meV_per_atom": 33, "magnetic_order": "antiferromagnetic"}, "notes_on_the_results": {"notes": ["Every transition is moved up by 1.87 eV, which makes the least direct gap 3.20 eV, as in HSE06. The band gap in HSE06 is 3.18 eV, and without phonons nothing is absorbed between the two.", "The transition across r²SCAN+U's least direct gap is weak: its Kane energy 2|p|²/m is 0.03 eV, as a mean over polarisations. No transition at that point up to 3.0 eV higher has a mean Kane energy of 1 eV.", "Some polarisation reaches 1 per μm at 3.20 eV, and at 3.41 eV all of them do, a spread of 0.21 eV. The first polarisation lies at 31° from a and the last at 17° from c, 83° apart.", "Up to 10 eV, the mean ε₂, smoothed by 0.1 eV, has peaks of 2.4 at 4.1 eV, 2.5 at 5.9 eV and 1.5 at 7.8 eV.", "Sunlight (AM1.5G) offers 1.1 mA/cm² above the band gap of 3.18 eV, of which a film 500 nm thick on a mirror, with no reflection at its front, absorbs 1.0. With only the radiative loss of a perfect absorber with that gap, a film's efficiency would be 2.6%. That is as uncertain as the absorption near the edge.", "The shift exceeds the gap that it corrects, so the strength of the absorption near the edge is uncertain. Where that absorption is strong, the index is uncertain too, even at long wavelengths. In a magnet one shift for all transitions is crude, and those within an ion's own shell, which colour many such crystals, are missing."]}, "run_times": {"this_property": ["HSE06 single point with band energies (56 atoms, 12 k-points, bands at 7 k-points, spin-polarised): 61 s on 32 vCPUs (AMD EPYC).", "r²SCAN+U single point with independent-particle optics (56 atoms, 60 k-points, 446 bands, k·p interpolation between the k-points, spin-polarised): 2.7 min on 16 vCPUs (AMD EPYC).", "r²SCAN+U single point with independent-particle optics (56 atoms, 60 k-points, 1 k-point for the optics, 109 empty bands, spin-polarised): 2.5 min on 16 vCPUs (AMD EPYC).", "Together these used 1.9 vCPU-hours."]}}